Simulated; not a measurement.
{"formula": "SrNi2Sn2O7", "space_group": "I4/mmm", "property": "refractive index and optical absorption", "method": {"name": "r²SCAN+U by independent particles, moved to HSE06's gap, without excitons, local fields, phonons or spin–orbit coupling", "program": "dft", "known_error": "We have no test on magnets, and in our tests on 54 other crystals with direct gaps over 1.2 eV, it missed the refractive index measured below the gap by 3% on average."}, "notes": ["In a magnet one shift for all transitions is crude, and those within an ion's own shell, which colour many such crystals, are missing.", "The onsets share the error of HSE06's gap. In our tests on 44 magnetic insulators of 3d metals, HSE06 missed the measured gap, mostly an edge of absorption, by 0.7 eV on average, and was usually too wide.", "The remaining notes are on the crystal's structure and ground state.", "In our tests on oxides of divalent Mn or Ni, the gap in r²SCAN with a U was mostly too narrow, by up to 1.8 eV.", "r²SCAN+U can choose the wrong magnetic order, or give one to a crystal that really has none."], "caution": "Some of these results are doubtful; see the notes after them.", "structure": {"cell": {"a": 4.121, "c": 16.826}, "sites": [["Sr", "2a", 0, 0, 0], ["Ni", "4d", 0, 0.5, 0.25], ["Sn", "4e", 0, 0, 0.3818], ["O", "2b", 0, 0, 0.5], ["O", "4e", 0, 0, 0.2603], ["O", "8g", 0, 0.5, 0.1208]], "relaxed_in": "r²SCAN+U (U = 2.4 eV on Ni)", "starting_structure": "a calculated one from the Alexandria database"}, "values": {"refractive_index_at_long_wavelengths": 1.97, "electronic_permittivity": 3.89, "refractive_index_at_589_nm": 2.02, "refractive_index_at_589_nm_by_polarisation": {"across c": 2.02, "along c": 2.01}, "birefringence_at_long_wavelengths": 0.001, "birefringence_at_589_nm": 0.004, "abbe_number": 31, "onset_of_direct_absorption_at_1_per_μm_eV": 4.01, "onset_above_band_gap_eV": 0.75, "onset_of_direct_absorption_at_10_per_μm_eV": 5.17, "direct_absorption_at_589_nm_per_μm": 0, "efficiency_of_an_ideal_solar_cell_0.5_μm_thick_by_direct_absorption_percent": 0.1}, "ground_state": {"method": "r²SCAN+U", "program": "dft", "energy_above_hull_meV_per_atom": 73, "magnetic_order": "antiferromagnetic"}, "notes_on_the_results": {"notes": ["Every transition is moved up by 1.00 eV, which makes the least direct gap 3.25 eV, as in HSE06. That is also its band gap.", "The transition across r²SCAN+U's least direct gap is forbidden or nearly so: its Kane energy 2|p|²/m is under 0.01 eV. The first transition at that point whose mean Kane energy is 1 eV or more lies 0.75 eV higher.", "Direct absorption that is under 1 per μm, but can still matter in a thick piece, begins at the least direct gap of 3.25 eV.", "The polarisations' onsets lie close together: their spread, from where one reaches 1 per μm to where all do, is 0.08 eV.", "Up to 10 eV, the mean ε₂, smoothed, has peaks of 3.1 at 5.5 eV, 2.9 at 6.2 eV, 3.2 at 6.8 eV and 3.9 at 9.5 eV.", "The order of its spins splits polarisations that the given structure makes alike, so the spread of the onsets is unsure, and the birefringence may owe something to that order."]}, "run_times": {"this_property": ["HSE06 single point with band energies (24 atoms, 24 k-points, bands at 2 k-points, spin-polarised): 50 s on 16 vCPUs (AMD EPYC).", "r²SCAN+U single point with independent-particle optics, 2 runs (24 atoms, 160 k-points, spin-polarised): 66 s (1 k-point for the optics, 63 empty bands) and 17 min (95 empty bands) on 16 vCPUs (AMD EPYC).", "Together these used 5.1 vCPU-hours."]}}